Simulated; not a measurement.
{"material": "P6₃/mmc VP(10-10) on Pm-3m Ti₃AlC(110)", "family": "joints between two conductors", "design": {"substrate": "Ti3AlC", "film": "VP", "fit": 1}, "method": "One abrupt interface between two stoichiometric slabs in vacuum, at 0 K, with the film strained to the substrate. Indices are on the axes of each space group's standard setting. Each crystal was relaxed beforehand in r²SCAN+rVV10 in VASP. The learned potential PET-MAD ranked its faces and endings, and with D3 chose the arrangement, and but for magnetic metals and some other magnets set the film's thinning and inner displacements and each slab's far face, which DFT holds as they are. r²SCAN+rVV10 in our DFT code (PAW, 480 eV, dipole correction) relaxed up to 6 Å on each side of the interface, and the same atoms of each slab alone, for up to three pairs of endings. The values are those of the pair with the highest work of separation less the cost of its two cuts, which is the potential's less what the bare slabs gain in DFT.", "check_against_measurements": {"summary": "The works were compared with published values for 30 pairs. The 6 pairs of solid elements, whose values rest on estimated surface energies, were 0.27 J/m² off (root mean square), but the 24 of a metal on a carbide, nitride or boride, mostly measured as liquid drops and then raised by 28% (the median by which the solid metals' calculated surface energies exceed their liquids' measured surface tensions), were 1.3 J/m² too high on average, and their differences hardly beat predicting none (1.15 against 1.26 J/m²). The work functions of 41 faces, nearly all of elements, were 0.31 eV off, and 0.11 eV too low on average. Works between other compounds, and the distance, are unchecked. About a fifth of the library was added after this comparison: most of its magnets, ordered alloys and semimetals, every crystal of over 24 atoms, and those with Pr, Nd or a noble gas.", "properties": {"work of separation": {"bar": "missed, with an error in a change of 1.18 J/m², against a bar of 0.45 and 1.44 for predicting no change", "least_change_taken_as_resolved": "1.45 J/m²"}, "contact potential": {"bar": "missed, with an error in a change of 0.41 eV, against a bar of 0.30 and 0.82 for predicting no change", "least_change_taken_as_resolved": "0.45 eV"}}}, "warnings": ["Nothing tests how far the two crystals would react in time, or whether this interface could be grown. Other faces, endings or oxygen contents can give very different values."], "substrate": {"formula": "Ti3AlC", "space_group": "Pm-3m", "lattice_lengths_A": [4.163, 4.163, 4.163], "face": "(110)", "cells_in_the_ending": 1, "outer_planes_before_relaxing": "Ti₂, TiAlC at 1.5 Å, Ti₂ at 2.9 Å", "on_the_relaxed_bare_face": "each element's outermost atom lies at a depth of 0.0 Å for Ti, 1.3 Å for Al and 1.3 Å for C", "bare_work_function_eV": 3.32}, "film": {"formula": "VP", "space_group": "P6_3/mmc", "lattice_lengths_A": [3.137, 3.137, 6.195], "face": "(10-10)", "cells_in_the_ending": 1, "outer_planes_before_relaxing": "P, V₂ at 0.9 Å, P at 1.8 Å, P at 2.7 Å", "on_the_relaxed_bare_face": "each element's outermost atom lies at a depth of 0.0 Å for P and 1.1 Å for V", "note": "The lattice lengths are the unstrained crystal's, and the bare levels the strained film's.", "bare_work_function_eV": 4.96}, "fit": "4 cells of VP(10-10) on 3 of Ti₃AlC(110), with [0001] along [1-10], in 73.5 Å² and 140 atoms; the film is strained by −0.5% and −5.0% in the plane and +3.3% along its normal", "values": {"work_of_separation_J_per_m2": 3.63, "shortest_distance_across_A": 2.24, "contact_potential_eV": 1.64}, "standard_errors": {}, "definitions": {"work_of_separation_J_per_m2": "The energy to part the interface into two relaxed slabs, with the film still strained.", "shortest_distance_across_A": "The shortest distance between an atom of the substrate and one of the film.", "contact_potential_eV": "The film's work function less the substrate's, on the bare faces that join."}, "search": ["the learned potential PET-MAD, with D3's dispersion, relaxed 30 placings of 3 pairs of endings, and has a work of separation of 3.90 J/m² for this one", "Ti₃AlC ends, before relaxing and in one cell of its face, in Ti₂, TiAlC at 1.5 Å, Ti₂ at 2.9 Å", "VP ends, before relaxing and in one cell of its face, in P, V₂ at 0.9 Å, P at 1.8 Å, P at 2.7 Å"], "other_endings": ["in the same DFT with Ti₃AlC ending in Ti, TiAlC at 1.5 Å, Ti₂ at 2.9 Å (the cut goes through a plane of Ti₂, and leaves it partly filled, with Ti), which ranks 0.42 J/m² behind: contact potential +2.16 eV and work of separation 3.15 J/m², with a bare work function of 2.80 eV for Ti₃AlC and P–C nearest across (its joined cell's furthest atom, of Ti, moved 0.63 Å)", "in the same DFT with Ti₃AlC ending in TiAlC, Ti₂ at 1.5 Å, TiAlC at 2.9 Å, which ranks 0.86 J/m² behind: contact potential +1.30 eV and work of separation 2.81 J/m², with a bare work function of 3.66 eV for Ti₃AlC and P–C nearest across (its joined cell's furthest atom, of V, moved 0.94 Å)"], "bonding": "shortest distance across 2.24 Å (P–Ti, the film's atom first); contacts within 1.17 times their covalent radii and 0.7 Å of both atoms' shortest: P–Ti 21.8 per nm² at 2.24–3.00 Å, V–Ti 20.4 per nm² at 2.56–3.34 Å, V–Al 1.4 per nm² at 3.12 Å", "structure": {"cell_A": [[0.0, 5.887, 0.0], [-12.489, 0.0, 0.0], [0.0, 0.0, 38.4]], "symbols": "Ti Al C Ti Ti Ti Al C Ti Ti Ti Al C Ti Ti Ti Al C Ti Ti Ti Al C Ti Ti Ti Al C Ti Ti Ti Al C Ti Ti Ti Al C Ti Ti Ti Al C Ti Ti Ti Al C Ti Ti Ti Al C Ti Ti Ti Al C Ti Ti P V V P P V V P P V V P P V V P P V V P P V V P P V V P P V V P P V V P P V V P P V V P P V V P P V V P P V V P P V V P P V V P P V V P P V V P P V V P P V V P", "substrate_atoms": 60, "positions_from_the_learned_potential_A": [[-8.33, 2.94, 6.8], [-8.33, 0.0, 7.13], [-6.24, 2.94, 6.97], [-6.24, 1.44, 8.31], [-6.24, 4.45, 8.31], [-8.33, 5.88, 9.92], [-8.33, 2.94, 9.82], [-6.24, 0.0, 9.84], [-6.24, 4.41, 11.31], [-6.24, 1.47, 11.31], [-8.31, 2.93, 12.71], [-8.3, 5.85, 12.81], [-6.25, 2.93, 12.83], [-6.29, 1.36, 14.24], [-6.34, 4.29, 14.45], [-8.35, 0.24, 16.36], [-8.37, 2.98, 15.92], [-6.24, 5.86, 15.83], [-6.55, 4.47, 17.53], [-5.9, 1.78, 16.92], [-4.16, 2.94, 6.8], [-4.16, 0.0, 7.13], [-2.08, 2.94, 6.97], [-2.08, 1.44, 8.31], [-2.08, 4.45, 8.31], [-4.16, 5.88, 9.92], [-4.16, 2.94, 9.82], [-2.08, 0.0, 9.84], [-2.08, 4.41, 11.31], [-2.08, 1.47, 11.31], [-4.18, 2.9, 12.67], [-4.21, 5.83, 12.83], [-2.09, 2.93, 12.74], [-2.14, 1.36, 14.1], [-2.11, 4.32, 14.28], [-4.13, 5.75, 15.94], [-4.09, 2.95, 15.45], [-2.06, 5.82, 15.7], [-1.3, 4.43, 17.35], [-2.0, 1.69, 16.81], [-0.0, 2.94, 6.8], [-0.0, 0.0, 7.13], [-10.41, 2.94, 6.97], [-10.41, 1.44, 8.31], [-10.41, 4.45, 8.31], [-12.49, 5.88, 9.92], [-0.0, 2.94, 9.82], [-10.41, 0.0, 9.84], [-10.41, 4.41, 11.31], [-10.4, 1.47, 11.31], [-12.48, 2.91, 12.65], [-12.47, 5.86, 12.75], [-10.39, 2.96, 12.8], [-10.27, 1.44, 14.21], [-10.25, 4.37, 14.37], [-12.46, 0.07, 15.51], [-0.04, 3.04, 15.35], [-10.41, 0.05, 15.76], [-10.54, 4.6, 17.39], [-10.85, 1.87, 16.85], [-0.67, 3.89, 31.6], [-11.6, 2.5, 30.47], [-11.6, 5.29, 30.47], [-0.67, 0.95, 29.68], [-11.6, 3.89, 28.66], [-0.67, 2.41, 27.78], [-0.67, 5.38, 27.78], [-2.23, 0.95, 26.82], [-0.67, 3.9, 25.94], [-11.6, 2.42, 24.99], [-11.6, 5.37, 24.99], [-0.67, 0.95, 24.03], [-11.6, 3.9, 23.15], [-0.69, 2.44, 22.21], [-0.68, 5.36, 22.19], [-2.23, 0.96, 21.29], [-0.76, 3.89, 20.29], [-11.66, 2.38, 19.45], [-11.63, 5.37, 19.69], [-0.36, 0.72, 18.18], [-3.8, 3.89, 31.6], [-2.24, 2.5, 30.47], [-2.24, 5.29, 30.47], [-3.8, 0.95, 29.68], [-2.23, 3.89, 28.66], [-3.79, 2.41, 27.78], [-3.79, 5.38, 27.78], [-5.35, 0.95, 26.82], [-3.79, 3.9, 25.94], [-2.23, 2.42, 24.99], [-2.23, 5.37, 24.99], [-3.79, 0.95, 24.03], [-2.24, 3.9, 23.15], [-3.79, 2.43, 22.22], [-3.79, 5.36, 22.21], [-5.35, 0.96, 21.32], [-3.74, 3.87, 20.33], [-2.22, 2.35, 19.44], [-2.29, 5.51, 19.45], [-3.86, 1.03, 18.25], [-6.92, 3.89, 31.6], [-5.36, 2.5, 30.47], [-5.36, 5.29, 30.47], [-6.92, 0.95, 29.68], [-5.35, 3.89, 28.66], [-6.92, 2.41, 27.78], [-6.92, 5.38, 27.78], [-8.48, 0.95, 26.82], [-6.91, 3.9, 25.94], [-5.35, 2.42, 24.99], [-5.35, 5.37, 24.99], [-6.91, 0.95, 24.03], [-5.36, 3.9, 23.14], [-6.91, 2.43, 22.2], [-6.93, 5.36, 22.17], [-8.48, 1.01, 21.25], [-6.88, 3.88, 20.29], [-5.36, 2.38, 19.51], [-5.24, 5.43, 19.53], [-7.0, 0.77, 18.64], [-10.04, 3.89, 31.6], [-8.48, 2.5, 30.47], [-8.48, 5.29, 30.47], [-10.04, 0.95, 29.68], [-8.48, 3.89, 28.66], [-10.04, 2.41, 27.78], [-10.04, 5.38, 27.78], [-11.6, 0.95, 26.82], [-10.04, 3.9, 25.94], [-8.48, 2.42, 24.99], [-8.48, 5.37, 24.99], [-10.04, 0.95, 24.03], [-8.47, 3.9, 23.15], [-10.04, 2.43, 22.24], [-10.03, 5.36, 22.18], [-11.6, 1.0, 21.34], [-10.06, 3.81, 20.32], [-8.46, 2.44, 19.22], [-8.51, 5.32, 19.6], [-10.0, 0.8, 18.67]], "relaxed_positions_A": [[-8.33, 2.94, 6.8], [-8.33, 0.0, 7.13], [-6.24, 2.94, 6.97], [-6.24, 1.44, 8.31], [-6.24, 4.45, 8.31], [-8.33, 5.88, 9.92], [-8.33, 2.94, 9.82], [-6.24, 0.0, 9.84], [-6.24, 4.41, 11.31], [-6.24, 1.47, 11.31], [-8.31, 2.92, 12.74], [-8.3, 5.85, 12.8], [-6.25, 2.94, 12.85], [-6.29, 1.38, 14.28], [-6.34, 4.31, 14.46], [-8.34, 0.29, 16.39], [-8.38, 2.99, 15.92], [-6.24, 5.86, 15.85], [-6.64, 4.48, 17.59], [-5.8, 1.8, 16.95], [-4.16, 2.94, 6.8], [-4.16, 0.0, 7.13], [-2.08, 2.94, 6.97], [-2.08, 1.44, 8.31], [-2.08, 4.45, 8.31], [-4.16, 5.88, 9.92], [-4.16, 2.94, 9.82], [-2.08, 0.0, 9.84], [-2.08, 4.41, 11.31], [-2.08, 1.47, 11.31], [-4.18, 2.9, 12.63], [-4.21, 5.84, 12.82], [-2.08, 2.94, 12.77], [-2.15, 1.32, 14.11], [-2.13, 4.31, 14.33], [-4.13, 5.67, 16.05], [-4.11, 2.9, 15.34], [-2.06, 5.81, 15.76], [-1.14, 4.47, 17.49], [-2.07, 1.75, 16.8], [-0.0, 2.94, 6.8], [-0.0, 0.0, 7.13], [-10.41, 2.94, 6.97], [-10.41, 1.44, 8.31], [-10.41, 4.45, 8.31], [-12.49, 5.88, 9.92], [-0.0, 2.94, 9.82], [-10.41, 0.0, 9.84], [-10.41, 4.41, 11.31], [-10.4, 1.47, 11.31], [-12.48, 2.92, 12.67], [-12.46, 5.87, 12.76], [-10.4, 2.96, 12.82], [-10.28, 1.45, 14.26], [-10.25, 4.39, 14.36], [-12.46, 0.01, 15.54], [-0.04, 3.04, 15.36], [-10.39, 0.02, 15.79], [-10.42, 4.53, 17.43], [-10.96, 1.8, 16.91], [-0.64, 3.97, 31.68], [-11.57, 2.57, 30.55], [-11.57, 5.37, 30.55], [-0.64, 1.03, 29.76], [-11.57, 3.97, 28.74], [-0.64, 2.48, 27.86], [-0.64, 5.46, 27.86], [-2.2, 1.03, 26.9], [-0.64, 3.97, 26.02], [-11.57, 2.5, 25.07], [-11.57, 5.44, 25.07], [-0.64, 1.03, 24.11], [-11.58, 3.99, 23.21], [-0.65, 2.52, 22.26], [-0.65, 5.45, 22.23], [-2.2, 1.06, 21.32], [-0.7, 3.97, 20.31], [-11.6, 2.51, 19.42], [-11.59, 5.48, 19.59], [-0.51, 0.93, 18.32], [-3.77, 3.97, 31.68], [-2.21, 2.57, 30.55], [-2.21, 5.37, 30.55], [-3.77, 1.03, 29.76], [-2.2, 3.97, 28.74], [-3.76, 2.48, 27.86], [-3.76, 5.46, 27.86], [-5.32, 1.03, 26.9], [-3.76, 3.97, 26.02], [-2.2, 2.5, 25.07], [-2.2, 5.44, 25.07], [-3.76, 1.03, 24.11], [-2.2, 3.98, 23.22], [-3.76, 2.51, 22.29], [-3.75, 5.44, 22.27], [-5.32, 1.05, 21.34], [-3.72, 3.97, 20.39], [-2.21, 2.46, 19.42], [-2.27, 5.57, 19.51], [-3.83, 1.07, 18.31], [-6.89, 3.97, 31.68], [-5.33, 2.57, 30.55], [-5.33, 5.37, 30.55], [-6.89, 1.03, 29.76], [-5.32, 3.97, 28.74], [-6.89, 2.48, 27.86], [-6.89, 5.46, 27.86], [-8.45, 1.03, 26.9], [-6.88, 3.97, 26.02], [-5.32, 2.5, 25.07], [-5.32, 5.44, 25.07], [-6.88, 1.03, 24.11], [-5.32, 3.99, 23.22], [-6.86, 2.51, 22.3], [-6.91, 5.44, 22.2], [-8.44, 1.1, 21.28], [-6.87, 3.91, 20.32], [-5.3, 2.5, 19.49], [-5.24, 5.5, 19.54], [-6.96, 0.86, 18.64], [-10.01, 3.97, 31.68], [-8.45, 2.57, 30.55], [-8.45, 5.37, 30.55], [-10.01, 1.03, 29.76], [-8.45, 3.97, 28.74], [-10.01, 2.48, 27.86], [-10.01, 5.46, 27.86], [-11.57, 1.03, 26.9], [-10.01, 3.97, 26.02], [-8.45, 2.5, 25.07], [-8.45, 5.44, 25.07], [-10.01, 1.03, 24.11], [-8.44, 3.97, 23.2], [-10.03, 2.51, 22.32], [-9.99, 5.44, 22.2], [-11.57, 1.07, 21.33], [-10.0, 3.89, 20.33], [-8.44, 2.57, 19.01], [-8.44, 5.41, 19.64], [-9.91, 0.86, 18.66]], "largest_force_eV_per_A": 0.066}, "run_times": ["structure search with the learned potential PET-MAD and D3 (140 atoms): 242 s on 16 vCPUs (AMD EPYC).", "r²SCAN+rVV10 relaxation of a slab in our DFT code, 7 runs (60 to 140 atoms): 143 to 799 s each on 16 vCPUs (Intel Xeon).", "r²SCAN+rVV10 single point of a slab in our DFT code, 7 runs (60 to 140 atoms): 47 to 641 s each on 16 vCPUs (Intel Xeon)."]}